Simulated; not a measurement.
{"formula": "Y6SnSe3S2", "space_group": "C2/m", "property": "band gap", "method": {"name": "HSE06, without phonons or spin–orbit coupling, but for the values that name the coupling", "program": "dft", "known_error": "In our tests HSE06 closed several narrow gaps, of up to 0.3 eV, and an optical one of 0.75 eV. A zero can also be false where the real crystal has a lower symmetry."}, "notes": ["The calculation keeps the crystal's symmetry, so it could miss a gap that needs orbitals or charges to order, or atoms to pair."], "structure": {"cell": {"a": 17.868, "b": 4.07, "c": 8.208, "beta": 103.81}, "sites": [["Y", "4i", 0.1698, 0, 0.1039], ["Y", "4i", 0.1735, 0, 0.5725], ["Y", "4i", 0.4941, 0, 0.741], ["Sn", "2a", 0, 0, 0], ["Se", "2c", 0, 0, 0.5], ["Se", "4i", 0.3348, 0, 0.1683], ["S", "4i", 0.3321, 0, 0.6625]], "relaxed_in": "r²SCAN", "starting_structure": "a calculated one from the Alexandria database"}, "values": {"band_gap_eV": 0.0, "band_gap_with_spin_orbit_eV": 0.0}, "ground_state": {"method": "r²SCAN", "program": "dft", "energy_above_hull_meV_per_atom": 44, "band_gap_eV": 0.0, "band_gap_with_spin_orbit_eV": 0.0, "magnetic_order": "none"}, "notes_on_the_results": {"notes": ["When HSE06 is made self-consistent with spin–orbit coupling, there is still no gap."]}, "run_times": {"this_property": ["HSE06 single point with band energies (12 atoms, 80 k-points, bands at 10 k-points): 35 s on 16 vCPUs (AMD EPYC).", "r²SCAN+SOC single point with band energies (12 atoms, 96 k-points, with a search for the band edges over many further k-points): 21 s on 16 vCPUs (AMD EPYC).", "HSE06+SOC single point with band energies (12 atoms, 80 k-points, bands at 3 k-points): 4.9 min on 32 vCPUs (AMD EPYC).", "Together these used 2.8 vCPU-hours."]}}